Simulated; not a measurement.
{"formula": "La2MgPd3Ga4", "space_group": "P-4m2", "property": "optical response and colour of a metal", "method": {"name": "r²SCAN", "program": "dft", "known_error": "In our tests on 21 metals, its reflectance near 633 nm missed the measured one by 4 percentage points in the median, but by 19 to 28 in copper, TiN and AuAl₂, and in an earlier test by 38 in VN."}, "notes": ["The spectrum is that of independent particles, without local fields or spin–orbit coupling. The free electrons' damping isn't calculated, but taken as 0.1 eV. The transitions between bands are smeared by 0.1 eV, and their lifetimes, which would smooth peaks and dips, are left out.", "A reflectance is a flat surface's at normal incidence, and the colour is that of its mirror reflection in daylight. They and ε are means over polarisations. The film is free-standing and has that mean ε, and the sunlight is AM1.5G. The sphere is far smaller than the wavelength, and a value for a range is a mean over photon energy.", "r²SCAN misplaces the f levels of La, so the transitions from or to them are unreliable.", "The lowest plasmon is taken as the first energy at which ε₁ rises through zero with an ε₂ under 2, or under 5 if that zero is sharp. The strongest peak of energy loss can lie far higher. Over 8 eV ε₁ often grazes zero, so the plasmon can be many eV wide, and another zero could have counted. Its energy hasn't been tested against measurement."], "structure": {"cell": {"a": 4.302, "c": 10.955}, "sites": [["La", "2g", 0, 0.5, 0.2634], ["Mg", "1a", 0, 0, 0], ["Pd", "1b", 0.5, 0.5, 0], ["Pd", "2g", 0, 0.5, 0.6258], ["Ga", "1c", 0.5, 0.5, 0.5], ["Ga", "1d", 0, 0, 0.5], ["Ga", "2g", 0, 0.5, 0.8547]], "relaxed_in": "r²SCAN", "starting_structure": "a calculated one from the Alexandria database"}, "values": {"unscreened_plasma_energy_of_free_electrons_eV": 4.22, "least_unscreened_plasma_energy_over_polarisations_eV": 2.66, "polarisation_of_plasmon_and_onset": "across c", "lowest_plasmon_eV": 12.99, "interband_onset_eV": null, "reflectance_percent": {"450 nm": 50, "550 nm": 54, "633 nm": 60, "650 nm": 61}, "permittivity_at_633_nm": {"ε1": -7.3, "ε2": 13}, "interband_ε2": {"0.5 eV": 87, "0.75 eV": 49, "1 eV": 34, "1.25 eV": 27, "1.5 eV": 18, "2 eV": 13, "3 eV": 7.6, "5 eV": 6.3}, "plasmonic_quality_−ε1/ε2_at_633_nm": 0.55, "colour_CIELAB": {"L*": 79, "a*": 2, "b*": 6, "C*": 6}, "sunlight_absorbed_by_an_opaque_piece_percent": 35, "daylight_through_a_10_nm_film_percent": 35, "width_of_hyperbolic_range_eV": 0.0, "absorption_of_a_small_sphere_in_water_um2_per_um3": {"400 to 700 nm": 26, "700 to 1350 nm": 5.2}, "mean_interband_ε2_from_800_to_2500_nm": 39}, "ground_state": {"method": "r²SCAN", "program": "dft", "energy_above_hull_meV_per_atom": 61, "magnetic_order": "none"}, "notes_on_the_results": {"notes": ["The free electrons' plasma energy is 4.22 eV (4.8 across c and 2.7 along c). The plasmon is given for light polarised across c, where the crystal conducts best. With the transitions between bands, the lowest plasmon lies at 12.99 eV, where that polarisation's ε₁ rises through zero and ε₂, with the free electrons' part, is 0.74.", "For light polarised across c, the ε₂ of the transitions between bands is already over 1 at 0.3 eV, the lowest energy that is looked at, so no onset is given. A clear window, in which it stays under 1 just above the plasmon, is looked for only where the plasmon lies under 5 eV.", "At 633 nm, depending on the polarisation, it reflects 62% across c and 58% along c, a contrast of 3 points by the unrounded values.", "The absorption of a small sphere of it in water has no strong, clear peak between 0.5 and 5 eV, but rises to 71 μm² per μm³ by 5 eV. The sphere's plasmon needs ε₁ near −3.5 and a small ε₂.", "From 3.89 eV to 4.16 eV, ε₁ is negative for one polarisation and positive for another, and that is the widest of several such stretches. But to count as hyperbolic it has to be larger in size than ε₂ in both, and no such range is 0.05 eV wide. Within that stretch it comes nearest at 3.96 eV, where ε is −0.35 + 7.3i across c and 0.36 + 7.7i along c."]}, "run_times": {"this_property": ["r²SCAN single point with independent-particle optics (10 atoms, 294 k-points, 147-point k-mesh for the optics, 171 bands, k·p interpolation between the k-points): 1.8 min on 4 vCPUs (AMD EPYC)."]}}